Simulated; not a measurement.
{"material": "amorphous SiO₂/largely crystalline HfO₂ with an oxide layer of 75% Nb and 25% Ge", "family": "dipole layers between amorphous silica and largely crystalline hafnia", "design": {"dopant": "Ge", "codopant": "Nb", "share": 75}, "added_cations_1e14_per_cm2": {"Ge": 1.81, "Nb": 5.44}, "method": "Learned potentials made this structure. NEP89 quenched the two films, and PET-MAD relaxed them, and then, with every mass set to 25 u, melted the middle of the stack at 5000 K, held it at 3200 K for 4.5 ps, cooled it to 1400 K in 9 ps and then to 100 K, and relaxed it. r²SCAN at 500 eV (PAW, Γ point, dipole correction) then relaxed it for up to 12 steps, towards 0.12 eV/Å. Atoms tagged 0 stayed where the potentials put them, and those tagged 2 moved as one body. The undoped stacks' and crystalline oxides' values were calculated beforehand in the DFT code, with the same PAW files. A threshold shift is the vacuum step of a blank, which is the same stack with a layer of HfO₂, less this stack's.", "check_against_measurements": "This method missed its check: for six elements, differences between mean shifts were 0.32 V off, where 0.25 was allowed and predicting no change gives 0.44. That supports a large change's direction, and not its size. The other quantities are unchecked. No measured shift was compared for Ge. No measured shift was compared for Nb.", "limits": "There is no silicon channel, gate metal or fixed charge, and the layer was put at the interface by hand. The potentials have no explicit long-range electrostatics. PET-MAD's energies favour large dipoles more than r²SCAN's do, so it probably exaggerates differences between layers. The slab's free faces can set its gap. The melt's height is fixed by an assumed volume for each oxide, which the added thickness mostly repeats.", "note": "This is one small glass. Its step scatters from glass to glass by 0.6 to 1.2 V, depending on the layer, so only the mean of many is a prediction. A state's shares are as the DFT code divides it among the atoms, and another division would give other shares.", "zero_of_the_shifts": "The blank only adds HfO₂ to HfO₂, which should shift nothing, yet its vacuum step lies 0.26 ± 0.05 V from that of the stack with no layer, for an unknown cause. So the zero of these shifts is unsure by about that much, and those from the blank were mostly more negative than the measured ones. This layer's mean shift is negative from the blank and positive from the stack with no layer, so the calculation doesn't show which way it moves a threshold.", "threshold_shift_of_all_cells_V": {"mean": -0.16, "standard_error": 0.061, "cells": 126, "mean_from_the_stack_with_no_layer": 0.1}, "r2SCAN": {"vacuum_step_hafnia_less_silica_eV": -1.369, "slab_gap_eV": 3.285, "highest_filled_state_shares": {"O": 0.95, "Si": 0.0, "Hf": 0.04, "Nb": 0.01, "Ge": 0.0}, "lowest_empty_state_shares": {"O": 0.33, "Si": 0.0, "Hf": 0.03, "Nb": 0.63, "Ge": 0.01}, "threshold_shift_V": -0.307, "largest_force_left_eV_per_angstrom": 0.253, "dopants": {"Ge": {"effective_coordination_number": 3.95, "oxygen_bond_angstrom": 1.759, "share_of_its_oxygens_on_Si": 0.0, "share_of_its_oxygens_on_Hf": 0.38}, "Nb": {"effective_coordination_number": 4.77, "oxygen_bond_angstrom": 1.924, "share_of_its_oxygens_on_Si": 0.0, "share_of_its_oxygens_on_Hf": 0.48}}, "Si_O_Si_bridges": 48, "oxygens_on_one_Si": 0, "O_O_bonds": 0}, "structure_from_the_learned_potentials": {"cell_angstrom": [10.5, 10.5, 30.0], "elements": "O O O O Si O O Si Si Si O O Si O O O O Si Si O O O O O Si Si O Si O O O O O Si Si Si O Si Si Si Si O O O O O O Si O O O O O O O O O O Si Si Si O O Si O O Si O O O Si O O O Hf O O Hf O O O Hf O O Hf O Hf Hf O O O O Hf Hf Hf O O O Hf Hf O O O O O O O Hf Hf Hf Hf O O Hf Hf O O O O Hf O O Hf Hf O Hf O Hf O O O Hf O O O O O O Hf O O O O O O O Nb Nb O Nb O O O O O Nb O Ge O Nb O O O O O Nb O Ge O O O", "tags": "010010111110011101101110100110101000000001110010011010100001000001101110212112121222212221121112211222222211111112221111121121121212121222221211111111111111111111111111111", "positions_angstrom": [[6.782, 2.084, 7.596], [9.46, 8.42, 10.646], [2.41, 1.189, 8.393], [6.141, 0.869, 5.356], [1.187, 6.439, 12.123], [6.708, 7.78, 6.624], [5.375, 7.347, 12.384], [10.43, 0.886, 11.613], [10.303, 5.28, 9.872], [6.543, 8.4, 11.912], [2.428, 3.092, 11.896], [4.824, 8.987, 5.477], [7.979, 6.825, 7.042], [3.339, 2.816, 14.88], [4.526, 6.111, 10.148], [0.88, 6.314, 10.529], [10.348, 5.186, 8.278], [2.467, 0.318, 9.795], [8.411, 7.405, 9.941], [9.706, 1.882, 7.998], [1.354, 0.748, 10.865], [7.97, 8.383, 12.75], [8.827, 5.865, 10.317], [5.014, 4.557, 7.793], [5.257, 0.724, 11.206], [10.426, 5.354, 6.662], [1.465, 5.712, 6.21], [0.872, 3.543, 11.971], [2.196, 9.285, 9.375], [2.702, 5.34, 8.488], [0.168, 3.842, 10.52], [10.083, 3.88, 6.106], [8.22, 7.356, 18.673], [9.359, 0.531, 8.832], [7.016, 2.098, 5.983], [4.957, 0.007, 6.084], [5.346, 5.989, 5.534], [6.513, 0.741, 8.453], [1.21, 9.049, 8.116], [5.143, 7.518, 6.144], [9.977, 2.309, 6.452], [6.932, 7.871, 10.419], [10.044, 10.124, 12.56], [0.852, 4.964, 12.787], [9.336, 6.486, 6.167], [7.905, 10.429, 8.471], [3.852, 0.299, 10.578], [2.366, 6.455, 7.361], [0.948, 1.643, 6.117], [5.933, 9.932, 11.953], [6.187, 1.153, 9.966], [7.331, 5.355, 7.232], [3.804, 4.414, 19.424], [8.602, 1.874, 5.643], [4.101, 3.54, 9.986], [1.222, 7.476, 7.906], [6.362, 3.542, 5.583], [3.753, 7.246, 7.007], [2.174, 0.802, 6.797], [4.289, 6.284, 11.772], [5.979, 4.816, 6.512], [10.334, 9.829, 8.391], [5.356, 10.391, 7.682], [4.13, 4.898, 9.109], [1.809, 9.721, 6.769], [2.788, 6.777, 12.215], [3.984, 3.361, 11.602], [3.577, 0.885, 5.976], [9.353, 0.937, 10.399], [4.472, 4.741, 12.316], [9.544, 8.611, 12.262], [8.545, 7.534, 8.362], [7.597, 5.57, 22.818], [5.807, 4.117, 20.915], [2.345, 6.689, 23.114], [4.422, 8.743, 15.585], [2.372, 6.962, 20.976], [9.347, 1.437, 23.116], [9.361, 6.972, 20.968], [7.595, 8.096, 22.626], [9.427, 3.508, 18.753], [4.095, 4.105, 24.214], [4.087, 2.849, 22.631], [5.846, 8.062, 24.577], [2.345, 1.44, 23.116], [7.262, 6.935, 15.425], [5.847, 6.688, 23.109], [4.095, 9.354, 24.212], [2.348, 5.255, 24.644], [2.318, 1.984, 20.91], [6.224, 8.378, 17.448], [0.592, 8.095, 22.628], [7.785, 8.436, 20.419], [2.392, 0.498, 19.026], [4.215, 2.84, 20.597], [5.849, 5.254, 24.638], [0.594, 2.846, 22.633], [7.744, 10.057, 19.054], [5.918, 0.421, 19.196], [5.847, 1.438, 23.114], [9.346, 2.81, 24.586], [2.343, 8.062, 24.584], [5.846, 0.002, 24.641], [2.347, 0.004, 24.642], [4.095, 0.323, 22.822], [7.595, 2.846, 22.63], [9.286, 1.41, 17.139], [9.473, 5.547, 19.449], [7.668, 3.204, 20.576], [0.324, 2.897, 20.523], [4.039, 8.324, 20.558], [2.133, 4.312, 17.162], [3.974, 9.352, 18.538], [0.596, 9.351, 24.213], [7.596, 9.35, 24.211], [9.347, 0.0, 24.642], [0.558, 6.895, 18.866], [4.049, 6.902, 19.078], [5.919, 6.923, 20.89], [9.68, 0.083, 18.672], [9.302, 4.33, 21.095], [7.596, 0.321, 22.824], [2.301, 5.61, 18.643], [5.606, 5.519, 19.479], [9.345, 8.059, 24.58], [0.773, 8.226, 20.462], [0.992, 4.634, 19.785], [7.598, 4.104, 24.211], [5.932, 1.608, 20.982], [9.345, 5.253, 24.64], [9.626, 9.429, 20.459], [0.596, 4.102, 24.217], [1.049, 9.425, 18.508], [5.845, 2.813, 24.582], [5.666, 0.448, 17.157], [0.596, 0.319, 22.823], [0.598, 5.568, 22.824], [2.345, 2.813, 24.588], [9.348, 6.687, 23.111], [4.087, 8.098, 22.628], [9.162, 1.72, 20.939], [4.095, 5.572, 22.823], [4.723, 3.056, 16.921], [4.951, 2.11, 12.062], [5.406, 5.91, 17.258], [9.565, 9.308, 17.121], [4.424, 7.912, 17.3], [5.286, 2.746, 15.142], [5.399, 0.905, 14.407], [8.18, 7.994, 16.763], [8.04, 4.636, 16.638], [9.793, 7.014, 16.331], [1.268, 8.999, 15.406], [2.417, 9.56, 20.655], [7.032, 2.228, 18.782], [0.778, 8.18, 16.814], [0.172, 7.543, 12.783], [6.619, 5.439, 15.995], [5.859, 4.514, 14.712], [5.852, 10.06, 15.615], [5.819, 9.382, 20.531], [4.16, 1.453, 19.177], [7.038, 2.352, 15.858], [7.592, 9.473, 15.516], [0.608, 1.391, 19.196], [8.164, 2.812, 17.357], [2.518, 7.157, 17.096], [2.918, 2.873, 16.606], [0.028, 2.251, 12.505], [7.489, 4.954, 19.301], [2.384, 1.347, 17.189]]}, "structure_after_r2SCAN": {"cell_angstrom": [10.5, 10.5, 30.0], "elements": "O O O O Si O O Si Si Si O O Si O O O O Si Si O O O O O Si Si O Si O O O O O Si Si Si O Si Si Si Si O O O O O O Si O O O O O O O O O O Si Si Si O O Si O O Si O O O Si O O O Hf O O Hf O O O Hf O O Hf O Hf Hf O O O O Hf Hf Hf O O O Hf Hf O O O O O O O Hf Hf Hf Hf O O Hf Hf O O O O Hf O O Hf Hf O Hf O Hf O O O Hf O O O O O O Hf O O O O O O O Nb Nb O Nb O O O O O Nb O Ge O Nb O O O O O Nb O Ge O O O", "tags": "010010111110011101101110100110101000000001110010011010100001000001101110212112121222212221121112211222222211111112221111121121121212121222221211111111111111111111111111111", "positions_angstrom": [[6.782, 2.084, 7.596], [9.473, 8.419, 10.672], [2.41, 1.189, 8.393], [6.141, 0.869, 5.356], [1.234, 6.448, 12.114], [6.708, 7.78, 6.624], [5.434, 7.314, 12.405], [10.465, 0.924, 11.591], [10.359, 5.28, 9.87], [6.559, 8.402, 11.939], [2.485, 3.131, 12.029], [4.824, 8.987, 5.477], [7.979, 6.825, 7.042], [5.315, 2.434, 14.772], [4.554, 6.106, 10.148], [0.92, 6.331, 10.522], [10.348, 5.186, 8.278], [2.477, 0.317, 9.786], [8.452, 7.387, 9.947], [9.706, 1.882, 7.998], [1.391, 0.82, 10.852], [8.008, 8.493, 12.829], [8.882, 5.855, 10.328], [5.014, 4.557, 7.793], [5.257, 0.701, 11.188], [10.426, 5.354, 6.662], [1.465, 5.712, 6.21], [0.924, 3.565, 11.978], [2.173, 9.286, 9.388], [2.702, 5.34, 8.488], [0.282, 3.847, 10.497], [10.083, 3.88, 6.106], [10.211, 6.942, 18.457], [9.359, 0.531, 8.832], [7.016, 2.098, 5.983], [4.957, 0.007, 6.084], [5.346, 5.989, 5.534], [6.513, 0.741, 8.453], [1.21, 9.049, 8.116], [5.143, 7.518, 6.144], [9.977, 2.309, 6.452], [6.995, 7.84, 10.479], [10.121, 10.151, 12.535], [0.832, 4.992, 12.774], [9.336, 6.486, 6.167], [7.905, 10.429, 8.471], [3.873, 0.255, 10.533], [2.366, 6.455, 7.361], [0.948, 1.643, 6.117], [5.926, 9.906, 11.927], [6.199, 1.15, 9.964], [7.331, 5.355, 7.232], [5.82, 4.028, 19.275], [8.602, 1.874, 5.643], [4.062, 3.566, 10.028], [1.222, 7.476, 7.906], [6.362, 3.542, 5.583], [3.753, 7.246, 7.007], [2.174, 0.802, 6.797], [4.351, 6.256, 11.781], [5.979, 4.816, 6.512], [10.334, 9.829, 8.391], [5.356, 10.391, 7.682], [4.13, 4.898, 9.109], [1.809, 9.721, 6.769], [2.84, 6.725, 12.215], [4.04, 3.356, 11.652], [3.577, 0.885, 5.976], [9.368, 0.945, 10.399], [4.583, 4.731, 12.34], [9.61, 8.638, 12.275], [8.545, 7.534, 8.362], [9.622, 5.154, 22.612], [7.842, 3.698, 20.714], [4.37, 6.273, 22.909], [6.385, 8.334, 15.386], [4.391, 6.531, 20.739], [11.372, 1.021, 22.91], [11.37, 6.559, 20.763], [9.62, 7.68, 22.42], [11.482, 3.084, 18.565], [6.12, 3.689, 24.009], [6.112, 2.432, 22.426], [7.871, 7.645, 24.372], [4.37, 1.024, 22.91], [9.254, 6.537, 15.212], [7.872, 6.271, 22.904], [6.12, 8.938, 24.007], [4.373, 4.839, 24.439], [4.354, 1.566, 20.704], [8.242, 8.005, 17.255], [2.617, 7.679, 22.423], [9.792, 8.031, 20.202], [4.406, 0.095, 18.856], [6.255, 2.419, 20.394], [7.874, 4.837, 24.433], [2.619, 2.43, 22.428], [9.766, 9.64, 18.823], [7.928, -0.008, 18.894], [7.872, 1.022, 22.909], [11.371, 2.394, 24.381], [4.368, 7.646, 24.378], [7.871, -0.414, 24.436], [4.372, -0.412, 24.437], [6.12, -0.093, 22.617], [9.62, 2.43, 22.425], [11.317, 1.015, 16.919], [11.479, 5.127, 19.255], [9.681, 2.754, 20.37], [2.347, 2.494, 20.327], [6.072, 7.93, 20.351], [4.116, 3.951, 17.039], [6.002, 8.958, 18.343], [2.62, 8.935, 24.008], [9.621, 8.934, 24.006], [11.372, -0.416, 24.437], [2.55, 6.491, 18.665], [6.114, 6.508, 18.886], [7.96, 6.506, 20.692], [11.697, -0.322, 18.455], [11.304, 3.909, 20.894], [9.622, -0.095, 22.619], [4.327, 5.244, 18.521], [7.642, 5.098, 19.282], [11.37, 7.643, 24.375], [2.779, 7.816, 20.263], [3.004, 4.237, 19.616], [9.622, 3.688, 24.005], [7.964, 1.179, 20.758], [11.37, 4.837, 24.435], [11.639, 9.01, 20.24], [2.622, 3.686, 24.012], [3.054, 9.025, 18.3], [7.87, 2.397, 24.377], [7.614, 0.02, 16.826], [2.622, -0.097, 22.618], [2.623, 5.152, 22.619], [4.37, 2.396, 24.382], [11.373, 6.271, 22.906], [6.112, 7.682, 22.423], [11.178, 1.3, 20.741], [6.12, 5.156, 22.618], [6.697, 2.687, 16.804], [4.952, 2.057, 12.039], [7.448, 5.508, 17.059], [11.56, 8.903, 16.892], [6.454, 7.506, 17.092], [7.256, 2.368, 15.009], [7.429, 0.599, 14.133], [10.18, 7.607, 16.537], [10.092, 4.264, 16.428], [11.791, 6.619, 16.114], [3.301, 8.551, 15.206], [4.426, 9.134, 20.468], [9.075, 1.783, 18.557], [2.788, 7.753, 16.614], [0.257, 7.587, 12.769], [8.647, 5.022, 15.79], [7.83, 4.126, 14.518], [7.822, 9.652, 15.259], [7.841, 8.98, 20.288], [6.186, 1.029, 18.979], [8.984, 2.013, 15.762], [9.576, 9.064, 15.252], [2.609, 0.962, 19.035], [10.227, 2.437, 17.161], [4.536, 6.787, 16.96], [4.91, 2.507, 16.495], [0.043, 2.285, 12.495], [9.511, 4.489, 19.064], [4.346, 0.98, 17.048]]}, "run_times": ["melt and quench of 2 cells with the learned potential PET-MAD, 64 runs (171 atoms): 3,231 to 6,951 s each on 4 vCPUs (AMD EPYC).", "r²SCAN relaxation, 127 runs (171 atoms): 97 to 907 s each on 16 vCPUs (AMD EPYC, Intel Xeon).", "HSE06 single point, 4 runs (171 atoms): 388 to 1,281 s each on 16 vCPUs (AMD EPYC, Intel Xeon)."]}